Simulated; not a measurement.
{"formula": "Zn2NiTeO6", "space_group": "C2/c", "property": "magnetic ground state among collinear orders", "method": {"name": "r²SCAN+U (U = 2.4 eV on Ni)", "program": "dft", "known_error": "On oxides and halides with a U in our tests, it told rightly whether a magnet has a net moment or is an antiferromagnet in 158 of 184, missed measured ordered moments by 0.3 μB on average, and gave an order to 10 of 11 that really have none. Its competing phases and elements may have used any of our builds. Put on one zero, their energies agreed within 0.13 meV per atom in nine of ten, but about one magnetic run in fifty ended in another state."}, "notes": ["The moments are spins alone, and a site's is that within a sphere whose radius is about 0.4 of its atom's shortest bond.", "A label such as O1 counts that element's sites, in the structure's order.", "The values with spin–orbit coupling rest on a further run, with no atom moved and the spins started along c. All the others leave it out.", "In our tests on oxides of divalent Mn or Ni, the gap in r²SCAN with a U was mostly too narrow, by up to 1.8 eV."], "caution": "Some of these results are doubtful; see the notes after them.", "structure": {"cell": {"a": 10.149, "b": 8.578, "c": 5.352, "beta": 111.36}, "sites": [["Zn", "8f", 0.2048, 0.091, 0.3667], ["Ni", "4e", 0, 0.4126, 0.25], ["Te", "4e", 0, 0.7572, 0.25], ["O", "8f", 0.1066, 0.4073, 0.9898], ["O", "8f", 0.1155, 0.087, 0.9783], ["O", "8f", 0.1243, 0.2591, 0.5375]], "relaxed_in": "r²SCAN+U (U = 2.4 eV on Ni)", "starting_structure": "a calculated one from the Alexandria database"}, "values": {"magnetic_order": "ferromagnetic", "kind_of_order_is_decided_in_this_method": false, "net_moment_μB_per_formula_unit": 2.0, "magnetisation_T": 0.21, "site_moments_μB": {"Ni": 1.67, "O1": 0.09, "O3": 0.04}, "with_spin_orbit": {"sizes_of_spin_moments_μB": {"Ni": 1.67}, "net_spin_moment_μB_per_formula_unit": 2.0}, "without_it_on_the_same_k_points": {"sizes_of_spin_moments_μB": {"Ni": 1.67}, "net_spin_moment_μB_per_formula_unit": 2.0}, "list_of_orders": [{"order": "spins opposed in none of the Ni–Ni pairs at 3.07 Å and all at 5.55 Å", "energy_meV_per_magnetic_atom": -0.2}, {"order": "spins opposed in none of the Ni–Ni pairs at 3.07 Å and half at 5.55 Å", "energy_meV_per_magnetic_atom": -0.2}, {"order": "parallel spins", "energy_meV_per_magnetic_atom": 0}, {"order": "spins opposed in 1/4 of the Ni–Ni pairs at 3.07 Å and half at 5.55 Å", "energy_meV_per_magnetic_atom": 1.5}, {"order": "spins opposed in all of the Ni–Ni pairs at 3.07 Å and none at 5.55 Å", "energy_meV_per_magnetic_atom": 6.8}]}, "ground_state": {"method": "r²SCAN+U", "program": "dft", "energy_above_hull_meV_per_atom": 46}, "notes_on_the_results": {"notes": ["By their coarse meshes of k-points, the list's energies can be several meV off.", "In a separate calculation of its elastic constants at 0 K, a strain lowered the structure's energy, so it came out mechanically unstable. These values are for it undistorted.", "The magnetic order is undecided, since the lowest states are too close to rank with confidence. One of them has opposed spins and no net moment, and the values are for another.", "No state is clearly lower than this one, of those found from 12 collinear starts. The list's distances and energies, per Ni, are from rougher runs with fewer k-points, on the structure relaxed from parallel spins. With the full k-points, and relaxed only where that promised a gain, the best other state lies 0.2 meV per Ni lower. That is so slight that parallel spins are shown by convention. The gap depends on the order: in r²SCAN+U and on the same k-points, another state, with opposed spins and no net moment, has a gap that is 0.07 eV wider. The list leaves out further states, from +3.1 up."]}}